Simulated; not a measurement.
{"title": "Mo dissolved in Re", "series": ["Guests in Re, on the host's site", "Mo in elemental metals, on the host's site"], "method": "Plane-wave PAW DFT in our DFT code, in a neutral periodic cell of the ideal crystal, of fixed size, at 0 K, with no zero-point energy or spin–orbit coupling. The learned potential PET-OMat-S 1.0 proposed starting structures, and gives none of the values. r²SCAN relaxed them with quicker settings: a 2×2×2 k-mesh, a smearing of 0.2 eV, coarser grids, larger cores for a host's late metals, and plane waves that fade out around 390 eV. r²SCAN's energies are single points at those structures, on a 6×6×5 mesh (interpolated from a coarser one) with that cutoff at 450 eV and a search for lower electronic and magnetic states, and are extrapolated from a smearing of 0.1 eV to none. PBEsol, RPBE and optB86b-vdW gave single points on the coarse mesh, with spin only where r²SCAN has moments and with those structures stretched to each one's own lattice, and take r²SCAN's correction for the mesh.", "definitions": "A solution energy is that of putting one guest atom in the crystal, and is positive where that costs energy. The guest comes from body-centred cubic Mo. A removed host atom joins the host. A relaxation volume is by how much the defect would swell the crystal at a fixed shape (which the bulk modulus also assumes), from the cell's pressure. The strain energy is roughly what that swelling would take off the solution energy, and hasn't been taken off. A route's highest saddle includes the making of any vacancy, and so is its activation energy in equilibrium, along its easiest direction. Routes and sites that aren't listed aren't compared, and may be lower.", "known_errors": "These solution energies haven't been checked against measurements. In metals, solutes' activation energies by vacancies were on average 6% off the measured ones, and their differences 74%. That misses our mark for the differences. In tests, a final mesh 1.6 times as dense moved 9 solution energies by 0.03 eV on average (0.9% of their size, and 0.06 eV at most). Cells of twice the size moved 15 solution energies by 0.05 eV on average (1.4% of their size, and 0.19 eV at most). VASP in our DFT code's place moved 9 solution energies by 0.01 eV on average (0.3% of their size, and 0.03 eV at most).", "host": {"name": "Re", "structure": "hexagonal close-packed", "space_group": "P6_3/mmc (194)", "r²SCAN lattice constants, Å": [2.759, 2.759, 4.46], "r²SCAN bulk modulus, GPa": 387, "supercell": "96 sites, at least 11.04 Å from their images"}, "sites": {"on the Re site": {"solution energy, eV": {"r²SCAN": 0.59, "PBEsol": 0.49, "RPBE": 0.49, "optB86b-vdW": 0.46}, "agreement": "r²SCAN, PBEsol, RPBE and optB86b-vdW put it from 0.46 to 0.59 eV, a spread of 22% of r²SCAN's value.", "in r²SCAN": {"guest's nearest atoms' distances, Å": {"Re": [2.76, 2.76, 2.76, 2.76, 2.76, 2.77, 2.77, 2.77, 2.77, 2.77, 2.78, 2.78]}, "guest's Bader charge, e": 0.62, "guest's Bader volume, Å³": 12.9, "guest's moment, μB": 0.0, "relaxation volume, Å³": 1.1, "those distances in the perfect crystal, Å": {"Re": [2.74, 2.74, 2.74, 2.74, 2.74, 2.74, 2.76, 2.76, 2.76, 2.76, 2.76, 2.76]}, "guest's distance from the site, Å": 0.01, "largest move of a host atom, Å": 0.02, "strain energy of the fixed cell, eV": 0.0, "atoms around the guest (x y z from it, Å)": "Re 1.38 -0.79 -2.25; Re 1.37 -0.79 2.25; Re -0.01 1.60 -2.25; Re -1.39 -0.79 -2.25; Re -0.01 1.60 2.25; Re -1.39 -0.79 2.25; Re 2.77 0.00 0.00; Re 1.38 -2.40 0.00; Re 1.38 2.40 0.00; Re -1.39 -2.40 0.00; Re -1.39 2.40 0.00; Re -2.78 0.00 0.00"}}}, "compared": {"each route's highest saddle over the guest on its lowest site, eV": {"by vacancies": {"r²SCAN": 4.74, "PBEsol": 5.1, "RPBE": 4.57, "optB86b-vdW": 4.9}}}, "run_times": ["r²SCAN relaxation of the perfect supercell, in our DFT code (96 atoms): 49 s on 16 vCPUs (AMD EPYC).", "r²SCAN single points at the full cutoff, on the fine mesh with a search for lower electronic states, and on the coarse mesh, in our DFT code, 2 runs (96 atoms): 520 to 1,005 s each on 16 vCPUs (AMD EPYC).", "single points in PBEsol, RPBE, optB86b-vdW, in our DFT code, 2 runs (96 atoms): 114 to 294 s each on 8 vCPUs (AMD EPYC).", "relaxations of a reference crystal or molecule in each functional, in our DFT code, 4 runs (1 to 2 atoms): 5 to 14 s each on 8 vCPUs (AMD EPYC).", "a search for single sites' forms with the learned potential PET-OMat-S 1.0, which only proposes structures (96 atoms): 67 s on 4 vCPUs (AMD EPYC).", "r²SCAN relaxations of one site, in our DFT code (96 atoms): 224 s on 8 vCPUs (Intel Xeon)."]}